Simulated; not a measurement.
{"material": "amorphous In₆₆Zn₃₄ oxide", "nominal_atomic_percent": {"In": 28.33, "O": 57.08, "Zn": 14.59}, "how_its_cells_were_made": "The learned potential PET-MAD-S 1.6 cooled 6 melts of about 99 atoms (starting temperature 3200 to 3600 K) at 70 to 230 K/ps, with its pressure corrected to DFT's, to 45% of their starting temperature, and then to 300 K in a few ps. VASP, in r²SCAN+rVV10 without spin, then relaxed each glass's atoms and volume at 0 K. Springs kept the hot anions from pairing. So fast a quench leaves more disorder than a real glass has, and the composition may really crystallise or unmix.", "cell": "Number 2 of 6. One cell's values scatter about the glass's.", "atoms_in_the_cell": {"In": 28, "O": 57, "Zn": 15}, "structure": {"method": "A learned potential's quench, last relaxed in r²SCAN+rVV10 by our DFT code.", "cubic_cell_side_angstrom": 10.917, "positions_angstrom": {"In": [[10.09, 7.9, 1.52], [0.85, 7.29, 7.15], [6.03, 0.96, 5.26], [4.61, 4.37, 10.52], [9.07, 3.04, 5.6], [2.11, 1.48, 10.41], [0.94, 4.77, 10.71], [5.2, 10.2, 2.53], [7.53, 5.47, 0.34], [10.51, 10.19, 9.87], [9.32, 2.55, 0.11], [1.72, 1.63, 5.61], [7.46, 0.7, 8.32], [8.88, 5.43, 8.25], [6.8, 8.62, 6.08], [3.71, 9.42, 5.3], [4.19, 1.36, 7.92], [8.29, 10.57, 1.51], [0.19, 2.12, 2.75], [5.71, 1.34, 0.02], [3.35, 2.89, 2.3], [6.73, 2.93, 2.77], [2.21, 10.04, 1.8], [9.68, 10.64, 6.55], [10.85, 2.46, 8.2], [1.94, 7.83, 10.31], [5.99, 4.14, 7.64], [2.49, 4.59, 7.84]], "O": [[3.36, 6.25, 3.53], [5.5, 5.98, 0.7], [6.72, 4.29, 9.58], [2.07, 8.77, 6.33], [3.34, 10.24, 3.45], [0.27, 3.3, 6.3], [9.74, 1.07, 1.6], [1.97, 1.43, 1.6], [8.62, 6.45, 1.92], [10.87, 1.32, 9.97], [0.64, 0.59, 7.16], [7.6, 2.09, 4.48], [7.46, 10.59, 6.39], [9.05, 1.71, 7.26], [5.62, 0.06, 9.06], [0.67, 8.69, 8.73], [8.93, 9.19, 2.93], [6.05, 2.08, 7.17], [5.76, 9.85, 4.55], [4.37, 5.28, 8.55], [8.1, 3.74, 1.35], [4.17, 2.38, 9.8], [6.89, 7.68, 7.98], [0.7, 6.67, 0.76], [4.77, 7.81, 6.24], [10.05, 3.6, 3.88], [2.13, 3.17, 4.05], [3.12, 2.89, 6.79], [10.84, 3.71, 1.26], [9.86, 3.96, 9.41], [5.2, 3.03, 1.25], [3.76, 0.46, 6.04], [2.82, 0.14, 8.94], [7.68, 7.2, 4.8], [8.97, 10.01, 8.48], [1.64, 3.26, 9.27], [1.36, 9.91, 10.89], [6.26, 8.62, 1.69], [5.08, 4.9, 5.85], [7.84, 4.54, 6.59], [0.31, 0.69, 4.32], [1.52, 6.08, 9.04], [2.85, 4.4, 0.82], [4.04, 8.05, 9.63], [10.16, 8.89, 5.63], [0.04, 6.2, 3.73], [0.76, 8.77, 2.67], [7.77, 1.24, 10.35], [9.08, 9.17, 0.12], [3.05, 8.05, 1.26], [8.68, 6.6, 9.91], [4.86, 2.25, 3.86], [4.21, 10.8, 0.7], [10.04, 6.27, 6.77], [6.4, 4.96, 3.28], [2.02, 5.74, 6.15], [6.61, 0.75, 1.99]], "Zn": [[6.82, 5.45, 5.05], [4.85, 5.76, 2.54], [9.74, 4.93, 2.5], [0.8, 4.7, 4.83], [8.19, 8.35, 9.27], [1.8, 6.98, 2.61], [4.99, 7.2, 8.18], [4.2, 9.93, 9.84], [1.78, 10.03, 7.72], [3.74, 6.34, 5.41], [4.84, 7.8, 0.59], [7.47, 7.75, 2.93], [9.69, 7.06, 4.98], [10.64, 9.75, 3.95], [4.03, 3.45, 5.12]]}}, "density": {"method": "The volume that VASP's r²SCAN+rVV10 gave after the learned potential's quench.", "known_error": "It was 4% from the measured density (root mean square) in 45 oxide glasses and dense films.", "g_per_cm3": 6.52}, "thermal_conductivity": {"method": "Calculated by the harmonic theory of Allen and Feldman, in r²SCAN+rVV10 without spin, by our plane-wave PAW DFT code. That relaxed the cell's atoms again at its volume, to 0.003 eV/Å, and found its force constants by perturbation theory, at 500 eV and Γ. They were interpolated to 4×4×4 wavevectors, with the long-ranged forces of the Born charges. A mode's diffusivity sums its couplings to the others by the heat flux, and we gave that sum's delta function a Gaussian's standard deviation of 0.93 meV, which is four spacings of the lower half of the modes. The modes have Bose–Einstein statistics, and the structure is frozen at every temperature. Anharmonicity, the long free paths of sound waves, any electrons' heat and a film's interfaces are left out.", "known_error": "It usually reads low, and it failed its check on films. For about 55 bulk oxide glasses at room temperature, it gave a median 0.8 of the measured value, and 0.65 to 1.1 for eight in ten. About a quarter of those were measured as diffusivities, which we multiplied by our own heat capacities. For 19 oxide and nitride films the median was 0.8 too, but that range was 0.5 to 1.6, and it predicted the changes between one laboratory's films no better than assuming none. In–Zn and In–Ga–Zn oxides read 0.45 to 0.75, and no oxide of Hf or Zr could be checked. Other temperatures are nearly unchecked, and the cold values can be much lower still, as Si₃N₄'s was at 100 K.", "at_300_k_w_per_m_k": 0.822, "along_x_y_and_z_at_300_k_w_per_m_k": [0.815, 0.747, 0.903], "by_temperature_w_per_m_k": {"100 K": 0.485, "150 K": 0.625, "200 K": 0.717, "250 K": 0.78, "300 K": 0.822, "400 K": 0.872, "500 K": 0.898, "600 K": 0.914}}, "dielectric_response": {"method": "Perturbation theory in r²SCAN+rVV10 by our DFT code, on a shifted 2×2×2 mesh, with the ions' part from the harmonic modes at Γ. One soft mode can dominate that part in a cell.", "known_error": "These weren't themselves checked against measurements. In 356 oxide cells both constants were a median 2% above those of a method in VASP, whose static constant erred by about 25% against measured oxides. That one was 1.6 to 1.8 times too high for five of nine films with much La or Zr, and only 0.4 to 0.6 of the four highest measured constants, those of Nb₂O₅, SrTa₂O₆, LaLuO₃ and a bismuth borate.", "electronic_dielectric_constant": 4.53, "static_dielectric_constant": 24.8, "mean_born_charges_e": {"In": 3.22, "O": -2.14, "Zn": 2.13}}, "notes_on_the_results": {"remarks": ["1 of the 6 melts showed Bragg peaks at first, and ended amorphous only when cooled again, faster."]}, "run_times": ["r²SCAN+rVV10 relaxation, perturbation theory with a field and Allen–Feldman sums in our DFT code (100 atoms): 761 s on 16 vCPUs (AMD EPYC)."]}